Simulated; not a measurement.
{"series": "CHCHCHCO* + O* → CCHCHCO* + OH*, on the clean faces of conductors", "what_changes": "the face", "about": "These values are gathered from the members' own records, and the series may have further members that aren't given here. A pair of members is compared in the methods that have both. The methods disagree on it if two put it in opposite orders, each by more than any stated margin, and it's otherwise too close to tell if one is within that margin. Signs are counted likewise. A percentage is null where the mean size is within the margin. Agreement between methods doesn't show that they're right.", "quantities": [{"quantity": "the reaction's energy, in eV", "methods_and_checks": ["Plane-wave PAW DFT. rev-vdW-DF2 made the structures and vibrations, from starts that learned potentials proposed, and r²SCAN+rVV10, optB88-vdW and RPBE are single points on those structures. optB88-vdW is close kin to rev-vdW-DF2, so their agreement shows little, and RPBE has no dispersion, so it binds large fragments too weakly. A star marks what is adsorbed. Each fragment is alone in its cell on a clean face, where a film that grows is crowded and rough. Energies are electronic, with no zero-point energy unless they say so. Against 9 binding energies of H, O and small molecules on Ru, Rh and Ir, derived from measurements, the mean absolute error was 0.33 eV (29% of the mean size) in rev-vdW-DF2, 0.49 (43%) in r²SCAN+rVV10, 0.33 (29%) in optB88-vdW and 0.29 (25%) in RPBE. In rev-vdW-DF2, all of them were too strong. RPBE's error is mostly that of NH₃ and two alkanes, which it binds too weakly or not at all. In rev-vdW-DF2, 7 differences between them of over 0.2 eV (0.61 on average) were 25% off, and 100% had the right sign. So rev-vdW-DF2 missed our pass mark (0.2 eV and 25%, with differences under 50% off and 85% right in sign). Trends between faces are barely tested. No measured case had a halogen, a precursor or a large ligand, or was on Mo or a compound."], "members": [{"member": "Rh(111)", "rev-vdW-DF2": -0.01, "r²SCAN+rVV10": -0.07, "optB88-vdW": -0.01, "RPBE": 0.03}, {"member": "Ru(0001)", "rev-vdW-DF2": 0.37, "r²SCAN+rVV10": 0.4, "optB88-vdW": 0.36, "RPBE": 0.33}], "agreement": {"margin": 0.05, "all methods but RPBE": {"on_each_member's_sign": {"agree": 1, "disagree": 0, "too_close_to_tell": 1}, "on_each_pair's_order": {"agree": 1, "disagree": 0}}, "all methods": {"on_each_member's_sign": {"agree": 1, "disagree": 0, "too_close_to_tell": 1}, "on_each_pair's_order": {"agree": 1, "disagree": 0}}, "r²SCAN+rVV10 against rev-vdW-DF2": {"on_each_member's_sign": {"agree": 1, "disagree": 0, "too_close_to_tell": 1}, "on_each_pair's_order": {"agree": 1, "disagree": 0}, "mean_difference": -0.015, "mean_absolute_difference_as_percent_of_the_mean_size": 23.7, "mean_absolute_difference_in_changes_between_members_as_percent_of_their_mean_size": 23.7}, "optB88-vdW against rev-vdW-DF2": {"on_each_member's_sign": {"agree": 1, "disagree": 0, "too_close_to_tell": 1}, "on_each_pair's_order": {"agree": 1, "disagree": 0}, "mean_difference": -0.005, "mean_absolute_difference_as_percent_of_the_mean_size": 2.6, "mean_absolute_difference_in_changes_between_members_as_percent_of_their_mean_size": 2.6}, "RPBE against rev-vdW-DF2": {"on_each_member's_sign": {"agree": 1, "disagree": 0, "too_close_to_tell": 1}, "on_each_pair's_order": {"agree": 1, "disagree": 0}, "mean_difference": 0.0, "mean_absolute_difference_as_percent_of_the_mean_size": 21.1, "mean_absolute_difference_in_changes_between_members_as_percent_of_their_mean_size": 21.1}}}, {"quantity": "the barrier, as the rise from the reactants to the highest of them, the top and the products, in eV", "methods_and_checks": ["Plane-wave PAW DFT. rev-vdW-DF2 made the structures and vibrations, from starts that learned potentials proposed, and r²SCAN+rVV10, optB88-vdW and RPBE are single points on those structures. optB88-vdW is close kin to rev-vdW-DF2, so their agreement shows little, and RPBE has no dispersion, so it binds large fragments too weakly. A star marks what is adsorbed. Each fragment is alone in its cell on a clean face, where a film that grows is crowded and rough. Energies are electronic, with no zero-point energy unless they say so. Against 15 barriers of small molecules on Ru, Rh, Ir and NiAl, derived from measurements (three are those of functionals that match molecular beams, one of them RPBE), the mean absolute error was 0.41 eV (46% of the mean size) in rev-vdW-DF2, 0.50 (55%) in r²SCAN+rVV10, 0.35 (39%) in optB88-vdW and 0.16 (18%) in RPBE. On average rev-vdW-DF2 put the 7 from the gas 0.56 eV (77%) too low, the 5 splittings on the surface 0.29 eV (31%) too low and the 3 recombinations 0.28 eV (22%) too high. In rev-vdW-DF2, 29 differences between them of over 0.2 eV (0.87 on average) were 58% off, and 86% had the right sign. So rev-vdW-DF2 missed our pass mark (0.2 eV and 25%, with differences under 50% off and 85% right in sign). RPBE met it. Trends between faces are barely tested. No measured case had a halogen, a precursor or a large ligand, or was on Mo or a silicide."], "members": [{"member": "Rh(111)", "rev-vdW-DF2": 1.28, "r²SCAN+rVV10": 1.36, "optB88-vdW": 1.33, "RPBE": 1.33}, {"member": "Ru(0001)", "rev-vdW-DF2": 1.48, "r²SCAN+rVV10": 1.6, "optB88-vdW": 1.52, "RPBE": 1.47}], "agreement": {"margin": 0.05, "all methods but RPBE": {"on_each_member's_sign": {"agree": 2, "disagree": 0}, "on_each_pair's_order": {"agree": 1, "disagree": 0}}, "all methods": {"on_each_member's_sign": {"agree": 2, "disagree": 0}, "on_each_pair's_order": {"agree": 1, "disagree": 0}}, "r²SCAN+rVV10 against rev-vdW-DF2": {"on_each_member's_sign": {"agree": 2, "disagree": 0}, "on_each_pair's_order": {"agree": 1, "disagree": 0}, "mean_difference": 0.1, "mean_absolute_difference_as_percent_of_the_mean_size": 7.2, "mean_absolute_difference_in_changes_between_members_as_percent_of_their_mean_size": 20.0}, "optB88-vdW against rev-vdW-DF2": {"on_each_member's_sign": {"agree": 2, "disagree": 0}, "on_each_pair's_order": {"agree": 1, "disagree": 0}, "mean_difference": 0.045, "mean_absolute_difference_as_percent_of_the_mean_size": 3.3, "mean_absolute_difference_in_changes_between_members_as_percent_of_their_mean_size": 5.0}, "RPBE against rev-vdW-DF2": {"on_each_member's_sign": {"agree": 2, "disagree": 0}, "on_each_pair's_order": {"agree": 1, "disagree": 0}, "mean_difference": 0.02, "mean_absolute_difference_as_percent_of_the_mean_size": 2.2, "mean_absolute_difference_in_changes_between_members_as_percent_of_their_mean_size": 30.0}}}]}